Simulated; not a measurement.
{"formula": "BaSc4Al5", "space_group": "P4/mmm", "property": "electric field gradients and quadrupole couplings", "method": {"name": "r²SCAN", "program": "dft", "known_error": "In our tests on 74 crystals, 83 quadrupole couplings of various elements lay typically 10% from the measured ones, and within 25% four times in five, though small ones can be far off."}, "notes": ["The gradients are for atoms at rest. Vzz is the tensor's principal value of largest size. A coupling is the size of eQVzz/h, for the isotope's tabulated quadrupole moment Q (Stone, IAEA, INDC(NDS)-0833, 2021). A site's number counts its element's sites in the structure's order."], "caution": "Some of these results are doubtful; see the notes after them.", "values": {"sites": {"Ba": {"Vzz_1e21_V_per_m2": -15.8, "asymmetry": 0.0, "isotope": "137Ba", "quadrupole_coupling_size_MHz": 90.3, "highest_NQR_line_MHz": 45.2}, "Sc1": {"Vzz_1e21_V_per_m2": 1.33, "asymmetry": 0.0, "isotope": "45Sc", "quadrupole_coupling_size_MHz": 7.08, "highest_NQR_line_MHz": 1.52}, "Sc2": {"Vzz_1e21_V_per_m2": -0.34, "asymmetry": 0.0, "isotope": "45Sc", "quadrupole_coupling_size_MHz": 1.82, "highest_NQR_line_MHz": 0.39}, "Al1": {"Vzz_1e21_V_per_m2": -0.08, "asymmetry": 0.0, "Vzz_axis": "along c (towards a neighbouring Al)", "isotope": "27Al", "quadrupole_coupling_size_MHz": 0.296, "highest_NQR_line_MHz": 0.089}, "Al2": {"Vzz_1e21_V_per_m2": -0.49, "asymmetry": 0.0, "Vzz_axis": "along c (towards a neighbouring Al)", "isotope": "27Al", "quadrupole_coupling_size_MHz": 1.73, "highest_NQR_line_MHz": 0.52}, "Al3": {"Vzz_1e21_V_per_m2": 0.19, "asymmetry": 0.0, "Vzz_axis": "along c (towards a neighbouring Al)", "isotope": "27Al", "quadrupole_coupling_size_MHz": 0.679, "highest_NQR_line_MHz": 0.204}}}, "structure": {"cell": {"a": 3.494, "c": 17.779}, "sites": [["Ba", "1a", 0, 0, 0], ["Sc", "2g", 0, 0, 0.2276], ["Sc", "2g", 0, 0, 0.4095], ["Al", "1d", 0.5, 0.5, 0.5], ["Al", "2h", 0.5, 0.5, 0.1424], ["Al", "2h", 0.5, 0.5, 0.3185]], "relaxed_in": "r²SCAN", "starting_structure": "a guess, made by putting other elements into a known structure and scaling its cell"}, "ground_state": {"method": "r²SCAN", "program": "dft", "energy_above_hull_meV_per_atom": 82, "magnetic_order": "none"}, "notes_on_the_results": {"notes": ["At Al1, a coarser mesh of k-points changes the gradient by 6%.", "By Löwdin's projections, Al1's p orbital along the axis of Vzz holds 0.83 electrons, and the two across it 0.84 each on average; Al2's p orbital along the axis of Vzz holds 0.76 electrons, and the two across it 0.76 each on average; Al3's p orbital along the axis of Vzz holds 0.80 electrons, and the two across it 0.84 each on average. These counts move charge from anions to cations, so they compare only between sites with like neighbours, and to about 0.03 electron. In our tests an imbalance of under 0.2 electron followed the gradient poorly.", "At Ba, Sc1 and Sc2, a coarser mesh of k-points may change the gradient by up to a quarter, or by 0.04 × 10²¹ V/m² where it is small.", "The remaining notes are on the crystal's structure and ground state.", "The crystal's relaxation moved far from the starting structure."]}, "run_times": {"this_property": ["r²SCAN single point with electric field gradients, 2 runs (10 atoms): 8 s (900 k-points) and 14 s (1,944 k-points) on 16 vCPUs (AMD EPYC).", "r²SCAN single point (10 atoms, 392 k-points): 21 s on 4 vCPUs (AMD EPYC).", "Together these used 7.3 vCPU-minutes."]}}